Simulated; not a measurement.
{"formula": "FeRhSe4", "space_group": "P2_1/c", "property": "magnetic ordering temperature, exchange couplings and magnons", "method": {"name": "r²SCAN linear response, with a classical Monte Carlo", "program": "The DFT code and UppASD 6.0.2"}, "notes": ["The spins are turned slightly, with all the electrons free to relax, and the energy is mapped on E = −Σ J e·e over pairs of unit vectors, so a positive J favours parallel spins.", "The Curie–Weiss temperature is much rougher than an ordering temperature, and can have the wrong sign where couplings compete.", "A coupling's neighbours are the number of such pairs that an atom of its first site has, on average.", "The remaining notes are on the crystal's structure and ground state.", "Without a U, r²SCAN can turn an insulating sulfide or selenide with moments into a metal, as r²SCAN did GaV₄S₈ in our tests, though most such metals had no gap in HSE06 either.", "r²SCAN can give a metal moments that are too large, or that the real one lacks, and can choose the wrong order."], "caution": "Some of these results are doubtful; see the notes after them.", "values": {"neel_temperature_K": 254, "mean_field_temperature_K": 368, "curie_weiss_temperature_K": 221, "model_keeps_the_order": true, "magnon_bandwidth_meV": 125, "fastest_magnon_speed_km_per_s": 14, "slowest_magnon_speed_km_per_s": 8.1, "mean_spins_with_what_they_induce_μB": {"Fe": 2.86}, "chief_couplings": [{"pair": "Fe–Fe", "distance_Å": 4.26, "neighbours": 4, "spins": "opposed", "J_meV": -8.8}, {"pair": "Fe–Fe", "distance_Å": 6.01, "neighbours": 2, "spins": "parallel", "J_meV": 13.4}, {"pair": "Fe–Fe", "distance_Å": 6.04, "neighbours": 2, "spins": "parallel", "J_meV": 15.1}, {"pair": "Fe–Fe", "distance_Å": 6.08, "neighbours": 2, "spins": "parallel", "J_meV": 13.4}, {"pair": "Fe–Fe", "distance_Å": 7.45, "neighbours": 4, "spins": "opposed", "J_meV": 1.3}, {"pair": "Fe–Fe", "distance_Å": 8.53, "neighbours": 2, "spins": "parallel", "J_meV": -1.9}, {"pair": "Fe–Fe", "distance_Å": 8.53, "neighbours": 2, "spins": "parallel", "J_meV": -0.8}, {"pair": "Fe–Fe", "distance_Å": 8.53, "neighbours": 2, "spins": "parallel", "J_meV": 0.7}, {"pair": "Fe–Fe", "distance_Å": 9.55, "neighbours": 4, "spins": "opposed", "J_meV": 1.6}]}, "structure": {"cell": {"a": 6.081, "b": 6.011, "c": 6.043, "beta": 89.41}, "sites": [["Fe", "2a", 0, 0, 0], ["Rh", "2d", 0.5, 0, 0.5], ["Se", "4e", 0.1196, 0.1191, 0.6186], ["Se", "4e", 0.3783, 0.6197, 0.6218]], "relaxed_in": "r²SCAN", "starting_structure": "a calculated one, made by putting other elements into a structure from the Materials Project or the Crystallography Open Database and relaxing it with the learned potential PET-OMat"}, "ground_state": {"method": "r²SCAN", "program": "dft", "energy_above_hull_meV_per_atom": 66, "magnetic_order": "antiferromagnetic"}, "notes_on_the_results": {"notes": ["In this calculation it is a metal.", "All of one atom's couplings add up to: Fe +95.2 meV. In such a sum each counts as positive where it favours this order. The model fades them out between 12 and 24 Å, and each sum is of the faded ones, though the chief couplings are given whole. In the model, parallel spins lie 19 meV per spin above this order, with the structure held.", "In the model this order is stable against every small turn, so no spiral, canting or other order lies lower.", "The magnons are from linear spin-wave theory without anisotropy. The higher magnons would be broadened by the electrons' spin flips.", "The response is on a k-mesh of 384 points, with a smearing of 0.1 eV.", "A metal's distant couplings converge slowly. In our test on 142 metals of up to 16 atoms, by the force theorem, a k-mesh 1.5 times as fine, with the couplings faded out by 36 Å, changed the mean-field temperature by a median 1%. It changed those stiffnesses and magnon speeds that we would give as values by a median 3%, and one in ten by over 14%, and it reversed the order's stability against small turns in 9 of the metals."]}, "run_times": {"this_property": ["r²SCAN single point (12 atoms, 90 k-points, spin-polarised, light settings): 9 s on 16 vCPUs (AMD EPYC).", "r²SCAN single point with exchange couplings (12 atoms, 384 k-points, spin-polarised): 12 min on 16 vCPUs (Intel Xeon).", "UppASD, classical Heisenberg Monte Carlo temperature scan with the model's ground state and spin waves (2 spins and 518 couplings per cell, supercells of some thousands of spins): 5.9 min on 2 vCPUs (Intel Xeon).", "Together these used 3.4 vCPU-hours."]}}